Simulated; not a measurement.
{"formula": "Pt2SnSb", "space_group": "P-6m2", "property": "plasma frequency and Fermi velocity", "method": {"name": "r²SCAN", "program": "The DFT code and BoltzTraP2 26.3.1", "known_error": "In our tests on 28 metals, its plasma frequencies missed the measured ones by 13% in the median and were mostly too high, most of all in the magnets Fe and FeSn, at 1.7 and 2.6 times the measured."}, "notes": ["BoltzTraP2 interpolated the bands from 210 irreducible k-points. The sums over the Fermi surface are at 300 K, without spin–orbit coupling. The plasma frequency is Drude's, unscreened. All electrons are taken to have one mean free path λ, which isn't calculated. Correlations that make electrons heavier are left out."], "structure": {"cell": {"a": 4.158, "c": 5.487}, "sites": [["Pt", "2g", 0, 0, 0.25], ["Sn", "1c", "1/3", "2/3", 0], ["Sb", "1f", "2/3", "1/3", 0.5]], "relaxed_in": "r²SCAN", "starting_structure": "a calculated one, made by putting other elements into a structure from the Materials Project or the Crystallography Open Database and relaxing it with the learned potential PET-OMat"}, "values": {"plasma_frequency_eV": 6.19, "rms_fermi_velocity_1e5_m_per_s": 9.27, "resistivity_times_mean_free_path_1e-16_ohm_m2": 12.2, "lowest_plasma_frequency_eV": 5.02, "highest_plasma_frequency_eV": 6.7, "resistivity_times_mean_free_path_along_best_axis_1e-16_ohm_m2": 10.4, "resistivity_times_mean_free_path_along_worst_axis_1e-16_ohm_m2": 18.9}, "ground_state": {"method": "r²SCAN", "program": "dft", "energy_above_hull_meV_per_atom": 0, "magnetic_order": "none"}, "notes_on_the_results": {"notes": ["The plasma frequency is 6.70 eV in the ab plane and 5.02 along c, with a root mean square of 6.19. On their own k-mesh, these sums have 0.35 states per eV and atom at the Fermi level.", "The resistivity times λ is 10.4 × 10⁻¹⁶ Ω m² in the ab plane and 18.9 along c, with a harmonic mean of 12.2."]}, "run_times": {"this_property": ["r²SCAN single point with band energies, 3 runs (4 atoms, 700 k-points): from 16 s (bands at 80 k-points) to 20 s (bands at 210 k-points) on 4 vCPUs (AMD EPYC), summing to 52 s.", "BoltzTraP2, band interpolation and Boltzmann transport, 2 runs (4 atoms, 4 bands): 11 s (210 irreducible k-points) and 13 s (80 irreducible k-points) on 4 vCPUs (Intel Xeon).", "Together these used 5.1 vCPU-minutes."]}}